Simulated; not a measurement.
{"series": "one dangling bond's passivants (at H112, a dangling bond on In, backed by two As and one O) in a stack of Al₂O₃ on In-terminated InAs(001), by the passivant", "what_changes": "the passivant", "about": "These values are gathered from the members' own records, and the series may have further members that aren't given here. A pair of members is compared in the methods that have both. The methods disagree on it if two put it in opposite orders, each by more than any stated margin, and it's otherwise too close to tell if one is within that margin. Signs are counted likewise. A percentage is null where the mean size is within the margin. Agreement between methods doesn't show that they're right.", "quantities": [{"quantity": "the binding energy against the free atoms or radicals, in eV, with the Fermi level at mid-gap in InAs", "methods_and_checks": ["Plane-wave PAW DFT, with waves that fade out about a cutoff of 510 eV and end at 561, the one k-point (¼, ¼, ¼) and 0.01 eV of Gaussian smearing. The meta-GGA r²SCAN and the screened hybrid HSE06 each relaxed all the atoms, at a fixed lattice. The learned potential PET-MAD proposed the forms. Each defect is in its lowest held charge, and a group such as OH is whole unless a note says otherwise. A layer's band edges are calculated apart, in the same functional on a k-mesh, and lined up by the potential at its inner atoms. They are the bulk material's, and lack a thin layer's confinement, though a monolayer's are those of the lone sheet. A crystal's have r²SCAN's shift from spin–orbit coupling, which nothing else has, and a glass's lie in the tails of its bands. Against 10 measured activation energies of H₂'s reaction with dangling bonds and of the H's loss, with zero-point terms, HSE06 was 0.35 eV off on average (16% of their size). That missed our marks, but beat predicting no change between like cases. The others' mean misses were: HISS 0.36 eV (17%), r²SCAN 0.39 eV (18%). At the Si and Ge of a channel, its barriers counted from H₂ in the gas were on average 0.33 eV too low (21%), and its energies to free an H atom 0.48 eV too high (18%). Some of the measured barriers count from H₂ dissolved in the oxide, which could move that first error by 0.1 eV (6%) either way. Those are all in Si, SiGe, SiC or SiO₂, and no other material's, passivant's or step's energy was checked. r²SCAN's anharmonic X–H stretches were on average 2.6% from 12 measured ones, some of them on free surfaces. That failed our check, as it did no better between like cases than predicting no change. Against 10 measured levels of dangling bonds at Si and SiC under SiO₂, HSE06 was 0.58 eV off on average (28% of the gap). That failed our check, as it did no better between like cases than predicting no change. On Si its +1/0 levels were on average 0.31 eV too low (28%), and its 0/−1 levels 0.13 eV too high (12%). On SiC those of a C adatom over a second-layer C, which may not be the measured centre, were 2.01 eV too high (62%). Against 46 measured levels of main-group defects in bulk crystals, placed in the middle of such stacks' channels, HSE06 gave a value for 43, and was 0.13 eV off on average (7% of the gap). That missed our marks, but beat predicting no change between like cases. Against 24 measured levels of transition metals placed likewise, HSE06 was 0.18 eV off on average (13% of the gap). That passed our check. Against 9 measured levels in insulators, which are less surely assigned, HSE06 gave a value for 7, and was 0.54 eV off on average (8% of the insulator's calculated gap), mostly too low. That missed our marks, but beat predicting no change between like cases. Against 36 measured valence offsets at insulators, HSE06 was 0.73 eV off on average (36% of their size), mostly too low. That missed our marks, but beat predicting no change between like cases. HSE06's isotropic hyperfine couplings were a median of 22% from 9 measured ones. That missed our marks, but beat predicting no change between like cases. For Al₂O₃ on In-terminated InAs(001), the HSE06 barrier for holes from InAs into amorphous Al₂O₃, as a mean over its interfaces, is 0.59 eV (22%) under the median of 2 laboratories' measurements. For Al₂O₃ on In-terminated InAs(001), the HSE06 barrier for electrons from the valence edge of InAs into amorphous Al₂O₃, as a mean over its interfaces, is 0.10 eV (3%) under the median of 2 laboratories' measurements. "], "members": [{"member": "Cl", "note": "At mid-gap HSE06 has the charge +1 when bare, and 0 with the passivant. The stack was built round an H atom at this site, so a larger passivant may have less room than one that was there as the insulator grew. Bare: In r²SCAN charge +1 lies 0.58 eV lower, by its relaxation alone, once the defect has moved to a site nearby, which isn't counted here. ", "HSE06": 1.74, "HISS": 1.94, "r²SCAN": 1.96}, {"member": "F", "note": "At mid-gap HSE06 has the charge +1 when bare, and 0 with the passivant. The stack was built round an H atom at this site, so a larger passivant may have less room than one that was there as the insulator grew. In HSE06 the passivant isn't only a cap, as it also bonds to other atoms: in charge 0, Al182. Such a charge's energies aren't those of one bond. Bare: In r²SCAN charge +1 lies 0.58 eV lower, by its relaxation alone, once the defect has moved to a site nearby, which isn't counted here. ", "HSE06": 3.91, "HISS": 4.21, "r²SCAN": 4.21}, {"member": "H", "note": "At mid-gap HSE06 has the charge +1 when bare, and 0 with the passivant. Bare: In r²SCAN charge +1 lies 0.58 eV lower, by its relaxation alone, once the defect has moved to a site nearby, which isn't counted here.", "HSE06": 1.51, "HISS": 1.69, "r²SCAN": 1.66}, {"member": "OH", "note": "At mid-gap HSE06 has the charge +1 when bare, and 0 with the passivant. The stack was built round an H atom at this site, so a larger passivant may have less room than one that was there as the insulator grew. In HSE06 the passivant isn't only a cap, as it also bonds to other atoms: in charge 0, Al182. Such a charge's energies aren't those of one bond. Bare: In r²SCAN charge +1 lies 0.58 eV lower, by its relaxation alone, once the defect has moved to a site nearby, which isn't counted here.", "HSE06": 3.03, "HISS": 3.32, "r²SCAN": 3.25}], "agreement": {"margin": 0.05, "all methods": {"on_each_member's_sign": {"agree": 4, "disagree": 0}, "on_each_pair's_order": {"agree": 6, "disagree": 0}}, "HISS against HSE06": {"on_each_member's_sign": {"agree": 4, "disagree": 0}, "on_each_pair's_order": {"agree": 6, "disagree": 0}, "mean_difference": 0.242, "mean_absolute_difference_as_percent_of_the_mean_size": 9.5, "mean_absolute_difference_in_changes_between_members_as_percent_of_their_mean_size": 5.3}, "r²SCAN against HSE06": {"on_each_member's_sign": {"agree": 4, "disagree": 0}, "on_each_pair's_order": {"agree": 6, "disagree": 0}, "mean_difference": 0.222, "mean_absolute_difference_as_percent_of_the_mean_size": 8.7, "mean_absolute_difference_in_changes_between_members_as_percent_of_their_mean_size": 5.3}}}, {"quantity": "the energy that passivation takes up, in eV, with atoms exchanged with their elements and the Fermi level at mid-gap in InAs", "methods_and_checks": ["Plane-wave PAW DFT, with waves that fade out about a cutoff of 510 eV and end at 561, the one k-point (¼, ¼, ¼) and 0.01 eV of Gaussian smearing. The meta-GGA r²SCAN and the screened hybrid HSE06 each relaxed all the atoms, at a fixed lattice. The learned potential PET-MAD proposed the forms. Each defect is in its lowest held charge, and a group such as OH is whole unless a note says otherwise. A layer's band edges are calculated apart, in the same functional on a k-mesh, and lined up by the potential at its inner atoms. They are the bulk material's, and lack a thin layer's confinement, though a monolayer's are those of the lone sheet. A crystal's have r²SCAN's shift from spin–orbit coupling, which nothing else has, and a glass's lie in the tails of its bands. Against 10 measured activation energies of H₂'s reaction with dangling bonds and of the H's loss, with zero-point terms, HSE06 was 0.35 eV off on average (16% of their size). That missed our marks, but beat predicting no change between like cases. The others' mean misses were: HISS 0.36 eV (17%), r²SCAN 0.39 eV (18%). At the Si and Ge of a channel, its barriers counted from H₂ in the gas were on average 0.33 eV too low (21%), and its energies to free an H atom 0.48 eV too high (18%). Some of the measured barriers count from H₂ dissolved in the oxide, which could move that first error by 0.1 eV (6%) either way. Those are all in Si, SiGe, SiC or SiO₂, and no other material's, passivant's or step's energy was checked. r²SCAN's anharmonic X–H stretches were on average 2.6% from 12 measured ones, some of them on free surfaces. That failed our check, as it did no better between like cases than predicting no change. Against 10 measured levels of dangling bonds at Si and SiC under SiO₂, HSE06 was 0.58 eV off on average (28% of the gap). That failed our check, as it did no better between like cases than predicting no change. On Si its +1/0 levels were on average 0.31 eV too low (28%), and its 0/−1 levels 0.13 eV too high (12%). On SiC those of a C adatom over a second-layer C, which may not be the measured centre, were 2.01 eV too high (62%). Against 46 measured levels of main-group defects in bulk crystals, placed in the middle of such stacks' channels, HSE06 gave a value for 43, and was 0.13 eV off on average (7% of the gap). That missed our marks, but beat predicting no change between like cases. Against 24 measured levels of transition metals placed likewise, HSE06 was 0.18 eV off on average (13% of the gap). That passed our check. Against 9 measured levels in insulators, which are less surely assigned, HSE06 gave a value for 7, and was 0.54 eV off on average (8% of the insulator's calculated gap), mostly too low. That missed our marks, but beat predicting no change between like cases. Against 36 measured valence offsets at insulators, HSE06 was 0.73 eV off on average (36% of their size), mostly too low. That missed our marks, but beat predicting no change between like cases. HSE06's isotropic hyperfine couplings were a median of 22% from 9 measured ones. That missed our marks, but beat predicting no change between like cases. For Al₂O₃ on In-terminated InAs(001), the HSE06 barrier for holes from InAs into amorphous Al₂O₃, as a mean over its interfaces, is 0.59 eV (22%) under the median of 2 laboratories' measurements. For Al₂O₃ on In-terminated InAs(001), the HSE06 barrier for electrons from the valence edge of InAs into amorphous Al₂O₃, as a mean over its interfaces, is 0.10 eV (3%) under the median of 2 laboratories' measurements. "], "members": [{"member": "Cl", "note": "At mid-gap HSE06 has the charge +1 when bare, and 0 with the passivant. The stack was built round an H atom at this site, so a larger passivant may have less room than one that was there as the insulator grew. Bare: In r²SCAN charge +1 lies 0.58 eV lower, by its relaxation alone, once the defect has moved to a site nearby, which isn't counted here. ", "HSE06": -0.43, "HISS": -0.74, "r²SCAN": -0.66}, {"member": "F", "note": "At mid-gap HSE06 has the charge +1 when bare, and 0 with the passivant. The stack was built round an H atom at this site, so a larger passivant may have less room than one that was there as the insulator grew. In HSE06 the passivant isn't only a cap, as it also bonds to other atoms: in charge 0, Al182. Such a charge's energies aren't those of one bond. Bare: In r²SCAN charge +1 lies 0.58 eV lower, by its relaxation alone, once the defect has moved to a site nearby, which isn't counted here. ", "HSE06": -3.13, "HISS": -3.56, "r²SCAN": -3.36}, {"member": "H", "note": "At mid-gap HSE06 has the charge +1 when bare, and 0 with the passivant. Bare: In r²SCAN charge +1 lies 0.58 eV lower, by its relaxation alone, once the defect has moved to a site nearby, which isn't counted here.", "HSE06": 0.75, "HISS": 0.57, "r²SCAN": 0.68}, {"member": "OH", "note": "At mid-gap HSE06 has the charge +1 when bare, and 0 with the passivant. The stack was built round an H atom at this site, so a larger passivant may have less room than one that was there as the insulator grew. In HSE06 the passivant isn't only a cap, as it also bonds to other atoms: in charge 0, Al182. Such a charge's energies aren't those of one bond. Bare: In r²SCAN charge +1 lies 0.58 eV lower, by its relaxation alone, once the defect has moved to a site nearby, which isn't counted here.", "HSE06": -2.64, "HISS": -3.09, "r²SCAN": -2.8}, {"member": "Si in place of the In", "note": "At mid-gap HSE06 has the charge +1 when bare, and +2 with the passivant. Bare: In r²SCAN charge +1 lies 0.58 eV lower, by its relaxation alone, once the defect has moved to a site nearby, which isn't counted here. ", "HSE06": 0.14, "HISS": 0.37, "r²SCAN": 0.29}], "agreement": {"margin": 0.05, "all methods": {"on_each_member's_sign": {"agree": 5, "disagree": 0}, "on_each_pair's_order": {"agree": 10, "disagree": 0}}, "HISS against HSE06": {"on_each_member's_sign": {"agree": 5, "disagree": 0}, "on_each_pair's_order": {"agree": 10, "disagree": 0}, "mean_difference": -0.228, "mean_absolute_difference_as_percent_of_the_mean_size": 22.6, "mean_absolute_difference_in_changes_between_members_as_percent_of_their_mean_size": 15.3}, "r²SCAN against HSE06": {"on_each_member's_sign": {"agree": 5, "disagree": 0}, "on_each_pair's_order": {"agree": 10, "disagree": 0}, "mean_difference": -0.108, "mean_absolute_difference_as_percent_of_the_mean_size": 11.8, "mean_absolute_difference_in_changes_between_members_as_percent_of_their_mean_size": 8.7}}}]}